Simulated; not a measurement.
{"series": "Loss of CO from M(CO)5(PH3) as a neutral molecule, in the gas", "what_changes": "the central atom, M", "about": "These values are gathered from the members' own records, and the series may have further members that aren't given here. A pair of members is compared in the methods that have both. The methods disagree on it if two put it in opposite orders, each by more than any stated margin, and it's otherwise too close to tell if one is within that margin. Signs are counted likewise. A percentage is null where the mean size is within the margin. Agreement between methods doesn't show that they're right.", "quantities": [{"quantity": "the reaction's enthalpy at 298 K, in kJ/mol", "methods_and_checks": ["Single points, in Gaussian bases, on PBE0-D3(BJ) structures, with shared vibrational and spin–orbit terms. CCSD(T) is in a triple-zeta basis, with MP2's correction to quadruple zeta. A member may never have been made. The check that follows covers only the members that are marked as within it. On 25 measured binding enthalpies of neutral ligands (mostly CO on transition metals, and amines and ethers on group 13), ωB97M-V is off by a mean of 13 kJ/mol (12%), and misses the marks that were set beforehand."], "members": [{"member": "Cr(CO)5(PH3)", "note": "It's within the check. The DFT code warned of Cr(CO)5(PH3) in CCSD(T) (failed full ci check), so that method's value is less sure.", "ωB97M-V": 163.1, "PBE0-D3(BJ)": 187.1, "r²SCAN-D4": 190.7, "ωB97M(2)": 189.7, "CCSD(T)": 177.9}, {"member": "Mo(CO)5(PH3)", "note": "It's within the check.", "ωB97M-V": 156.1, "PBE0-D3(BJ)": 173.0, "r²SCAN-D4": 173.5, "ωB97M(2)": 167.9, "CCSD(T)": 160.1}, {"member": "W(CO)5(PH3)", "note": "It's within the check.", "ωB97M-V": 185.3, "PBE0-D3(BJ)": 202.2, "r²SCAN-D4": 203.3, "ωB97M(2)": 196.3, "CCSD(T)": 183.8}], "agreement": {"margin": 4.0, "all methods": {"on_each_member's_sign": {"agree": 3, "disagree": 0}, "on_each_pair's_order": {"agree": 3, "disagree": 0}}, "PBE0-D3(BJ) against ωB97M-V": {"on_each_member's_sign": {"agree": 3, "disagree": 0}, "on_each_pair's_order": {"agree": 3, "disagree": 0}, "mean_difference": 19.3, "mean_absolute_difference_as_percent_of_the_mean_size": 11.5, "mean_absolute_difference_in_changes_between_members_as_percent_of_their_mean_size": 24.3}, "r²SCAN-D4 against ωB97M-V": {"on_each_member's_sign": {"agree": 3, "disagree": 0}, "on_each_pair's_order": {"agree": 3, "disagree": 0}, "mean_difference": 21.0, "mean_absolute_difference_as_percent_of_the_mean_size": 12.5, "mean_absolute_difference_in_changes_between_members_as_percent_of_their_mean_size": 34.9}, "ωB97M(2) against ωB97M-V": {"on_each_member's_sign": {"agree": 3, "disagree": 0}, "on_each_pair's_order": {"agree": 3, "disagree": 0}, "mean_difference": 16.5, "mean_absolute_difference_as_percent_of_the_mean_size": 9.8, "mean_absolute_difference_in_changes_between_members_as_percent_of_their_mean_size": 53.4}, "CCSD(T) against ωB97M-V": {"on_each_member's_sign": {"agree": 3, "disagree": 0}, "on_each_pair's_order": {"agree": 3, "disagree": 0}, "mean_difference": 5.77, "mean_absolute_difference_as_percent_of_the_mean_size": 4.0, "mean_absolute_difference_in_changes_between_members_as_percent_of_their_mean_size": 55.8}}}, {"quantity": "the length of the bond that breaks, in Å", "methods_and_checks": ["Relaxed in PBE0-D3(BJ), in the DFT code. On 33 measured gas-phase bond lengths, PBE0-D3(BJ) is off by a mean of 0.009 Å (0.5%), and passes the marks that were set beforehand."], "members": [{"member": "Cr(CO)5(PH3)", "PBE0-D3(BJ)": 1.881}, {"member": "Mo(CO)5(PH3)", "PBE0-D3(BJ)": 2.042}, {"member": "W(CO)5(PH3)", "PBE0-D3(BJ)": 2.039}]}]}